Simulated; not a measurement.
{"formula": "NaSb", "space_group": "P2_1/c", "property": "relaxed structure and ground state", "method": {"name": "vdW-DF2", "program": "VASP 6.6.1", "in_general": "The crystal is relaxed with density functional theory in VASP, a plane-wave PAW code, using vdW-DF2, a nonlocal van der Waals functional, with spin. DFT starts from a learned potential's guess (PET-MAD or PET-OMat) where that lies near the starting structure, and from the starting structure too where the guess goes far. A few collinear magnetic orders are tried wherever a moment survives, and the relaxation keeps the starting symmetry unless such an order lowers it. All this is at 0 K, for perfectly ordered crystals, without zero-point energy, spin–orbit coupling or a Hubbard U. VASP gives the energies, forces and stresses, and our own optimiser moves the atoms and the cell, with the stress corrected for the finite cutoff."}, "values": {"volume_Å3_per_atom": 32.25, "density_g_per_cm3": 3.73, "formation_energy_eV_per_atom": -0.395, "band_gap_eV": 0.31, "least_direct_gap_eV": 0.48, "magnetic_order": "none"}, "structure": {"cell": {"a": 6.997, "b": 6.447, "c": 12.864, "beta": 117.23}, "sites": [["Na", "4e", 0.2294, 0.0973, 0.3266], ["Na", "4e", 0.2325, 0.665, 0.5434], ["Sb", "4e", 0.2903, 0.1648, 0.6019], ["Sb", "4e", 0.3021, 0.5924, 0.2976]], "relaxed_in": "vdW-DF2", "starting_structure": "a measured one from the Crystallography Open Database", "before_relaxation": {"space_group": "P2_1/c", "cell": {"a": 6.8, "b": 6.34, "c": 12.48, "beta": 117.6}, "sites": [["Na", "4e", 0.2108, 0.1108, 0.3251], ["Na", "4e", 0.2179, 0.6725, 0.5409], ["Sb", "4e", 0.2932, 0.1599, 0.6051], ["Sb", "4e", 0.3076, 0.6006, 0.2954]]}}, "measured": ["Measured at an unlisted temperature: a = 6.800 Å, b = 6.340 Å, c = 12.480 Å and β = 117.60° (Wyckoff, Crystal Structures, volume 1, 1963; COD 9008950). The relaxed volume is 8.2% larger. In the measured cell, the relaxed fractional coordinates put every atom within 0.15 Å of its measured place."], "notes_on_the_results": {"notes": ["Relaxed NaSb: space group P2_1/c, 16 atoms in the primitive cell, 32.25 Å³ per atom, 3.73 g/cm³", "Neighbours: Na1 has 6 Sb at 3.28 to 3.49 Å and 3 Na (1 at 3.68, 1 at 3.94 and 1 at 4.03 Å). Na2 has 6 Sb at 3.29 to 3.45 Å and 4 Na at 3.61 to 4.03 Å. Sb1 has 2 Sb at 2.98 Å (106° apart) and 6 Na at 3.29 to 3.49 Å. Sb2 has 2 Sb at 2.98 Å and 6 Na at 3.28 to 3.45 Å.", "DFT ends in this structure both from the starting structure and from a learned potential's guess.", "Formation energy: −0.395 eV per atom, from bcc Na (space group Im-3m) and rhombohedral Sb (space group R-3m).", "Magnetism: no moments survive from a start with parallel spins.", "Band gap (vdW-DF2): 0.31 eV, indirect, from a point near k = (0.5, 0.42, −0.02) to a point near k = (0.29, 0.02, −0.07). The least direct gap is 0.48 eV, at a point near k = (0.5, 0.42, −0.02). Here k is in the reciprocal axes of the conventional cell."]}, "run_times": {"this_calculation": ["VASP, vdW-DF2 single point, 3 runs (16 atoms): from 90 s (12 k-points, spin-polarised, light settings) to 1.9 min (48 k-points) on 32 vCPUs, summing to 5.3 min.", "The learned potential PET-OMat, finite-difference Hessian to precondition DFT's relaxation, 2 runs (16 atoms): 11 to 12 s each on 4 vCPUs (AMD EPYC).", "VASP, vdW-DF2 relaxation, 2 runs (16 atoms): 5.3 min (18 k-points, 5 steps) and 6.7 min (12 k-points, 7 steps) on 32 vCPUs (AMD EPYC).", "VASP, vdW-DF2 single point with band energies (16 atoms, 48 k-points, bands at 211 k-points): 23 min on 32 vCPUs (Intel Xeon).", "Together these used 22 vCPU-hours."]}}